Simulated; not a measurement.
{"formula": "YRhB4", "space_group": "Pbam", "property": "vacancy", "of": {"defect": "Y vacancy", "charge": 0}, "method": {"name": "r²SCAN supercell, relaxed in a fixed cell", "program": "dft", "known_error": "In 25 pure metals the vacancy's energy was 0.3 eV from the measured one on average and up to 1.1 eV off; no alloy or metallic compound was checked, and of magnetic compounds only two oxides, whose O vacancies were 0.3 and 0.9 eV too high."}, "notes": ["It is in a supercell of 96 atoms that repeats every 9.3 Å.", "In the compound the chemical potential of Y is at most its element's, and wherever it is lower, the vacancy costs less by as much.", "The remaining notes are on the crystal's structure and ground state.", "A real form can lie above another if it is made at high pressure or temperature. DFT can also misrank two forms, as r²SCAN puts rutile above anatase, and hcp Co above bcc."], "values": {"formation_energy_with_its_atom_put_in_its_element_eV": 4.77, "the_same_with_no_atom_moved_eV": 4.99, "element_as": "hcp Y (space group P6_3/mmc, ferromagnetic in r²SCAN, unlike the real metal; the moments lower that metal by about 40 meV per Y atom)", "change_of_net_moment_muB": 0.0}, "structure": {"cell": {"a": 5.954, "b": 11.547, "c": 3.557}, "sites": [["Y", "4g", 0.131, 0.1489, 0], ["Rh", "4g", 0.142, 0.4057, 0], ["B", "4h", 0.0224, 0.6922, 0.5], ["B", "4h", 0.112, 0.5467, 0.5], ["B", "4h", 0.1368, 0.9692, 0.5], ["B", "4h", 0.2109, 0.8132, 0.5]], "relaxed_in": "r²SCAN", "starting_structure": "a calculated one from the Materials Project"}, "ground_state": {"method": "r²SCAN", "program": "dft", "energy_above_hull_meV_per_atom": 7, "magnetic_order": "none"}, "notes_on_the_results": {"notes": ["Relaxing moves the nearest atoms: 14 B by 0.04 Å inwards on average; 4 Rh by under 0.01 Å.", "A learned potential (PET-OMat) gave DFT its first guess, and found no other low minimum by pushing the atoms around this vacancy.", "The remaining notes are on the crystal's structure and ground state.", "The crystal lies 7 meV per atom above another structure of this formula, one built by analogy with a form of YNiB₄, in space group I4/mmm."]}, "run_times": {"this_property": ["The learned potential PET-OMat, relaxations of a supercell with a vacancy (95 atoms, 1 defect position): 53 s on 16 vCPUs (AMD EPYC).", "r²SCAN relaxation in a fixed cell, 2 runs (16 k-points, 5 steps): 41 s (95 atoms) and 41 s (96 atoms) on 16 vCPUs (AMD EPYC).", "r²SCAN single point, 5 runs: from 23 s (24 atoms, 600 k-points) to 2.9 min (95 atoms, 150 k-points) on 16 vCPUs (AMD EPYC), summing to 5.5 min.", "r²SCAN single point (24 atoms, 64 k-points): 12 s on 4 vCPUs (AMD EPYC).", "Together these used 2.1 vCPU-hours.", "Its runs, timed or not, include those on the perfect crystal, but not any shared ones behind its element's energy."]}}